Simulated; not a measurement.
{"formula": "BaY2Ge3O10", "space_group": "P2_1/m", "property": "band gap under pressure", "method": {"name": "r²SCAN, from cells of slightly less and more volume with the shape and atoms relaxed, at 0 K", "program": "dft", "known_error": "In our tests of r²SCAN on nine mostly stiff crystals without moments, the gap's dE/d ln V was on average 1.0 eV from the measured one and its dE/dP 7 meV per GPa, though a soft crystal's error per GPa can be many times that."}, "notes": ["The remaining notes are on the crystal's structure and ground state.", "The gap in r²SCAN is typically 20 to 30% too narrow, by our tests."], "structure": {"cell": {"a": 5.599, "b": 12.425, "c": 7.001, "beta": 106.41}, "sites": [["Ba", "2e", 0.2344, 0.25, 0.4879], ["Y", "4f", 0.1518, 0.6012, 0.1758], ["Ge", "2e", 0.4199, 0.25, 0.0246], ["Ge", "4f", 0.3052, 0.5523, 0.7017], ["O", "2e", 0.1202, 0.25, 0.8604], ["O", "2e", 0.6583, 0.25, 0.9119], ["O", "4f", 0.1165, 0.5402, 0.8633], ["O", "4f", 0.1358, 0.6174, 0.4875], ["O", "4f", 0.4318, 0.1384, 0.184], ["O", "4f", 0.4479, 0.0686, 0.6809]], "relaxed_in": "r²SCAN", "starting_structure": "a guess, made by putting other elements into another crystal's structure, and relaxing or resizing it with learned potentials"}, "values": {"gap_slope_with_pressure_meV_per_GPa": 40.6, "gap_slope_with_log_volume_eV": -3.78, "least_direct_gap_slope_with_log_volume_eV": -3.27, "hydrostatic_bulk_modulus_GPa": 93.2}, "ground_state": {"method": "r²SCAN", "program": "dft", "energy_above_hull_meV_per_atom": 2, "band_gap_eV": 4.4, "magnetic_order": "none"}, "notes_on_the_results": {"notes": ["With 2% less and more volume (steps of 0.02 in ln V), and the shape and atoms relaxed, the pressure changes by +1.92 and −1.80 GPa, which is a bulk modulus of 93.2 GPa. Each 1% of volume changes a by 0.28%, b by 0.44% and c by 0.24%, and the angles too.", "The r²SCAN gap changes by +75 meV when squeezed and by −76 meV when stretched, so dE/d ln V is −3.78 eV and dE/dP is 40.6 meV per GPa.", "The least direct gap changes by +64 meV when squeezed and by −66 meV when stretched, so its dE/d ln V is −3.27 eV and its dE/dP is 35.1 meV per GPa."]}, "run_times": {"this_property": ["r²SCAN relaxation in a fixed cell, 7 runs (32 atoms, 80 k-points): from 31 s (3 steps) to 61 s (6 steps) on 16 vCPUs, summing to 5.4 min.", "r²SCAN single point with band energies, 3 runs (32 atoms, 24 k-points): from 14 s to 16 s (both of those: bands at 29 k-points) on 16 vCPUs, summing to 45 s.", "Together these used 99 vCPU-minutes."]}}